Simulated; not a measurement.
{"what": "The least recoil energy that knocks ZrF off a surface, as in sputtering and in the ion step of plasma atomic layer etching", "surface": "fluorinated monoclinic ZrO₂(-111), with 18.0 F per nm²", "kick": "It's given to the group ZrF, led by its Zr, along the outward normal. All its atoms get the same velocity, whereas a real collision usually hits one. Of a recoil of the Zr alone, only 83% would be the motion of the group as a whole, so its threshold could be quite different.", "series": "Other records change the material, its ending, the modifier, its coverage, the kicked atoms or the angle.", "method": "Born–Oppenheimer molecular dynamics in plane-wave PAW DFT, with r²SCAN in VASP, a cutoff of 400 eV and no dipole correction. It has Γ alone, Gaussian smearing of 0.08 eV, whose free energy it follows, and the PAW files F, O and Zr_sv.", "search": "The kicked atoms are given one common velocity, and the rest start still, at 0 K. Velocity Verlet moves them on VASP's forces, with no thermostat and a time step that keeps each move under about 0.1 Å. As bonds stretch, the electrons are solved again from spin-polarised starts, and a lower state is taken. A trial near the threshold then goes back to about where that state became the lower. The energy that it still gains is added to the outward motion of the kicked atoms and their ligands. A trial ends once the leading atom has turned back, or has come clear, with whatever it carries, by 2.5 Å more than the covalent radii's sum and at least 4 Å, or by 0.8 Å less once it's over the whole slab and pulled by under 0.2 eV/Å. One that does neither in 1.6 ps or 700 steps, or that nears the slab's next image, counts as not leaving. One that is clear counts as leaving if it has energy to spare. That is its kinetic energy along the normal, less the binding that remains and the numerical drift of the total energy, of which a hot molecule, or one with atoms that weren't kicked, is charged only its rise's share. The binding comes from the slab and the fragment calculated apart, each neutral and as it stands. Kicks are tried until one that takes it off and one that doesn't lie within 6%. That assumes that a stronger kick never does less, which can fail where the atom runs into others or can take them with it. Where that seemed likely, a weaker kick was tried too.", "limits": "This is one site and one direction, and counts only the first flight. What leaves is taken to be neutral, and the electrons stay in their lowest state that was found. Their total spin is free to change, which a real flight may be too quick for, and would then cost more. There are no vibrations, which would spread the threshold, and no spin–orbit coupling, which would lower it for a heavy open-shell atom. It isn't the ion energy at which sputtering begins, since an ion passes on only part of its energy, and that has to be turned outwards.", "check_against_measurements": "Three thresholds in r²SCAN were checked against electron-beam damage. A threshold's largest part is the energy to free an atom, which was checked by 24 elements' cohesive energies, without zero-point or spin–orbit terms. In r²SCAN those are a mean of 0.36 eV (6%) off, and the differences between elements 0.51 eV (25%), of which 94% have the right sign. The three thresholds meet the marks that were set beforehand, and those differences miss theirs, of 20%. Neither check has a surface of this sort, so it's unchecked.", "slab": "Zr₃₆F₄₈O₄₈, over 133 Å². The slab was cut from the bulk crystal, with 3 trilayers, of which the lowest is held. Some of the top layer's O were each exchanged for two F, at places that were sought with the learned potential PET-MAD and ranked in r²SCAN+rVV10. That layer is an oxyfluoride, with about a quarter of the F below the surface. Its back has the same ending, which is held too. A search found a rearranged form of the unmodified surface that r²SCAN+rVV10 puts 1.83 eV a cell lower, which wasn't used. Its lattice is r²SCAN+rVV10's, from our DFT code. Its free atoms were relaxed in r²SCAN in VASP, to a largest force of 0.03 eV/Å.", "threshold_in_r²SCAN": {"eV": 15.0, "between_eV": [14.64, 15.45], "found": "where the spare energy vanishes, by interpolation", "the_Zr_leaves_just_above_it_as": "ZrF₃"}, "doubts": ["Some of these results are doubtful; see the notes after them."], "the_kicked_atoms": {"about": "In r²SCAN, before the kick. Bonds are judged by distance, up to 1.25 times the covalent radii's sum, but none is counted between a compound's cations, and only one for an H on a non-metal. Bader's charges scatter by about 0.1 e between like atoms.", "kicked_mass_Da": 110.2, "depth_of_the_Zr_under_the_highest_atom_Å": 1.8, "bonds_to_the_rest_Å": {"Zr–O": [2.04, 2.18, 2.21], "Zr–F": [2.2, 2.22, 2.32, 2.4]}, "bonds_within_the_group_Å": {"Zr–F": [1.9]}, "Bader_charges_e": {"the_kicked_Zr": 2.77, "the_whole_group": 2.13, "mean_of_the_atoms_that_hold_it": {"F": -0.75, "O": -1.29}}, "the_slab's_gap_on_these_k_points_eV": 4.7}, "frozen_removal_energy": {"about": "The energy to take the kicked atoms far away with every atom frozen, theirs and the slab's, as single points on the r²SCAN structure. The slab and the free atoms are each neutral, and each the lowest that a few starting spins led to. The other methods start from r²SCAN's electronic states, and only rVV10 has long-range dispersion. Nothing relaxes, so it's more than a desorption energy.", "eV": {"r²SCAN": 19.89, "r²SCAN+rVV10": 20.28, "PBEsol": 19.7, "RPBE": 17.54, "HSE06": 19.88}, "the_methods": "agree that it costs energy", "spread_eV": 2.74, "spread_%_of_r²SCAN's": 13.8, "moments_in_r²SCAN_μB": {"free ZrF": 3, "the slab that is left": 3.0}}, "trials_in_r²SCAN": [{"kick_eV": 12.3, "outcome": "ZrF₃ comes clear, but would fall back", "after_fs": 548, "steps_calculated": 192, "highest_rise_of_the_group's_centre_Å": 6.04, "binding_that_remains_eV": 2.09, "spare_eV": -2.28, "drift_of_the_total_energy_%_of_the_kick": 4.8}, {"kick_eV": 14.64, "outcome": "ZrF₃ comes clear, but would fall back", "after_fs": 234, "steps_calculated": 95, "highest_rise_of_the_group's_centre_Å": 5.93, "kinetic_energy_along_the_normal_eV": 2.78, "binding_that_remains_eV": 2.75, "spare_eV": -0.18, "drift_of_the_total_energy_%_of_the_kick": 2.0}, {"kick_eV": 15.45, "outcome": "ZrF₃ leaves", "after_fs": 212, "steps_calculated": 90, "highest_rise_of_the_group's_centre_Å": 5.86, "kinetic_energy_along_the_normal_eV": 3.63, "binding_that_remains_eV": 3.15, "spare_eV": 0.28, "drift_of_the_total_energy_%_of_the_kick": 1.8}, {"kick_eV": 16.89, "outcome": "ZrF₃ leaves", "after_fs": 169, "steps_calculated": 78, "highest_rise_of_the_group's_centre_Å": 5.41, "kinetic_energy_along_the_normal_eV": 5.24, "binding_that_remains_eV": 3.24, "spare_eV": 1.83, "drift_of_the_total_energy_%_of_the_kick": 1.4}, {"kick_eV": 28.15, "outcome": "ZrF₃ leaves", "after_fs": 100, "steps_calculated": 65, "highest_rise_of_the_group's_centre_Å": 5.14, "kinetic_energy_along_the_normal_eV": 14.6, "binding_that_remains_eV": 1.63, "spare_eV": 12.8, "gained_by_changes_of_spin_state_eV": 0.03, "drift_of_the_total_energy_%_of_the_kick": 0.7}], "the_slowest_flight_that_left": {"about": "In r²SCAN, after the kick of 15.45 eV. The rise, the kinetic energy and the pull are along the normal, for the centre of mass of the kicked atoms with any ligands that hung on them, less any that have broken away. Their moment is that within the PAW spheres, which hold only part of it.", "columns": ["fs", "rise_Å", "kinetic_energy_eV", "the_cell's_potential_energy_eV", "pull_back_eV_per_Å", "moment_μB"], "rows": [[10.01, 0.51, 14.32, 1.09, 3.82, 0.0], [21.14, 1.05, 11.96, 2.71, 4.71, 0.0], [33.34, 1.57, 9.37, 4.11, 5.21, 0.0], [46.36, 2.06, 6.72, 5.99, 5.46, 0.0], [60.92, 2.52, 4.8, 6.96, 2.2, 0.0], [78.3, 3.01, 4.39, 7.63, 1.25, 0.0], [98.34, 3.53, 3.24, 8.34, 1.92, 0.0], [119.46, 4.02, 3.12, 8.09, -0.2, 0.0], [143.12, 4.55, 2.46, 8.38, 1.55, 0.0], [166.72, 5.01, 2.12, 8.26, 0.46, 0.0], [194.8, 5.54, 1.99, 8.66, 0.08, 0.0]], "hardest_pull_eV_per_Å": 5.56, "at_a_rise_of_Å": 1.91, "as_ZrF₃_comes_clear": {"angle_from_the_normal_deg": 16, "kinetic_energy_of_its_sideways_motion_eV": 0.29, "kinetic_energy_of_its_rotation_and_vibration_eV": 0.87, "kinetic_energy_of_the_slab_eV": 2.41, "largest_move_of_an_atom_of_the_slab_Å": 1.58}}, "tests_of_the_method": {"The frozen removal energy in r²SCAN on a shifted 2×2 mesh": {"eV": 19.89, "difference_eV": 0.0, "difference_%": 0.0}}, "structure": {"about": "In Å, with atoms counted from 0.", "cell": [[11.97, 0.0, 0.0], [-4.981, 11.115, 0.0], [0.0, 0.0, 24.9]], "symbols": ["F", "F", "F", "F", "F", "F", "F", "F", "F", "F", "F", "F", "F", "F", "F", "F", "F", "F", "Zr", "Zr", "Zr", "O", "O", "O", "Zr", "Zr", "Zr", "Zr", "Zr", "Zr", "F", "F", "F", "Zr", "Zr", "Zr", "F", "F", "F", "O", "O", "O", "O", "O", "O", "O", "O", "O", "O", "O", "O", "O", "O", "O", "O", "O", "O", "Zr", "Zr", "Zr", "O", "O", "O", "Zr", "Zr", "Zr", "Zr", "Zr", "Zr", "O", "O", "O", "Zr", "Zr", "Zr", "O", "O", "O", "O", "O", "O", "O", "O", "O", "O", "O", "O", "O", "O", "O", "O", "O", "O", "F", "F", "F", "Zr", "Zr", "Zr", "F", "F", "F", "Zr", "Zr", "Zr", "Zr", "Zr", "Zr", "O", "O", "O", "Zr", "Zr", "Zr", "F", "F", "F", "F", "F", "F", "F", "F", "F", "F", "F", "F", "F", "F", "F", "F", "F", "F"], "positions": [[-1.879, 9.416, 2.0], [3.769, 5.708, 2.004], [9.416, 1.998, 2.005], [0.907, 5.067, 2.582], [7.224, 8.771, 2.582], [6.556, 1.361, 2.582], [2.499, 2.95, 2.812], [8.82, 6.657, 2.812], [3.168, 10.36, 2.813], [-0.054, 2.424, 2.918], [0.618, 9.832, 2.919], [6.268, 6.127, 2.92], [7.983, 3.722, 3.116], [1.662, 0.015, 3.116], [2.332, 7.427, 3.116], [5.018, 4.027, 3.456], [-0.633, 7.733, 3.457], [10.669, 0.321, 3.457], [-1.568, 9.925, 3.79], [9.733, 2.516, 3.792], [4.082, 6.22, 3.792], [-1.375, 4.358, 3.854], [4.276, 0.652, 3.855], [4.945, 8.062, 3.856], [0.73, 3.923, 4.081], [7.05, 7.628, 4.082], [6.382, 0.217, 4.083], [3.832, 2.529, 4.253], [-1.818, 6.235, 4.253], [4.502, 9.94, 4.254], [2.77, 4.612, 4.528], [-2.88, 8.319, 4.529], [8.421, 0.907, 4.529], [1.165, 7.793, 4.724], [6.815, 4.087, 4.724], [0.496, 0.382, 4.725], [1.828, 2.098, 4.913], [8.149, 5.802, 4.914], [2.499, 9.507, 4.915], [0.273, 5.912, 4.964], [5.924, 2.207, 4.965], [6.593, 9.616, 4.966], [-0.662, 2.122, 5.224], [0.008, 9.532, 5.225], [5.658, 5.827, 5.225], [8.57, 3.279, 5.473], [2.92, 6.984, 5.473], [-2.73, 10.69, 5.473], [4.519, 10.374, 6.207], [-1.801, 6.669, 6.206], [3.85, 2.964, 6.206], [1.004, 3.945, 6.524], [7.324, 7.65, 6.524], [6.655, 0.24, 6.524], [0.896, 7.701, 6.846], [6.547, 3.996, 6.846], [0.227, 0.291, 6.847], [5.557, 2.023, 7.133], [6.227, 9.432, 7.133], [-0.093, 5.728, 7.133], [4.92, 7.872, 7.328], [4.251, 0.462, 7.329], [-1.4, 4.168, 7.329], [0.384, 9.773, 7.35], [6.034, 6.068, 7.351], [-0.286, 2.363, 7.35], [8.606, 3.54, 7.556], [-2.695, 10.95, 7.556], [2.955, 7.245, 7.556], [-1.582, 9.147, 7.569], [9.718, 1.737, 7.569], [4.068, 5.441, 7.569], [8.419, 0.177, 7.763], [2.768, 3.882, 7.762], [-2.882, 7.587, 7.763], [2.446, 9.319, 8.055], [1.777, 1.909, 8.055], [8.097, 5.614, 8.056], [-3.982, 9.368, 8.378], [7.319, 1.958, 8.378], [1.668, 5.663, 8.378], [5.148, 10.347, 8.698], [4.479, 2.937, 8.697], [-1.171, 6.642, 8.697], [0.408, 10.025, 9.425], [-0.262, 2.615, 9.424], [6.058, 6.32, 9.425], [8.979, 3.786, 9.684], [2.659, 0.082, 9.684], [3.328, 7.491, 9.684], [3.072, 11.108, 9.926], [-3.247, 7.403, 9.927], [2.403, 3.698, 9.926], [0.18, 0.096, 9.996], [6.499, 3.802, 9.995], [0.849, 7.506, 9.995], [2.176, 9.232, 10.165], [7.826, 5.527, 10.166], [1.506, 1.822, 10.165], [6.226, 8.677, 10.385], [5.556, 1.267, 10.384], [-0.094, 4.973, 10.384], [5.165, 10.779, 10.645], [4.495, 3.368, 10.644], [-1.155, 7.074, 10.645], [-3.704, 9.382, 10.835], [7.596, 1.972, 10.834], [1.946, 5.677, 10.833], [9.704, 1.542, 11.049], [-1.597, 8.952, 11.049], [4.053, 5.247, 11.049], [-1.418, 3.389, 11.143], [4.901, 7.094, 11.144], [-0.749, 10.799, 11.144], [3.975, 9.285, 11.451], [3.305, 1.876, 11.451], [-2.345, 5.581, 11.451], [0.336, 2.183, 11.783], [1.005, 9.593, 11.784], [6.655, 5.888, 11.784], [8.402, 3.463, 12.008], [-2.899, 10.873, 12.009], [2.751, 7.168, 12.008], [6.517, 10.335, 12.082], [5.847, 2.925, 12.082], [0.198, 6.63, 12.082], [8.123, 8.218, 12.334], [7.452, 0.808, 12.333], [1.802, 4.513, 12.332], [5.228, 7.605, 12.941], [-1.091, 3.901, 12.94], [4.559, 0.197, 12.94]], "held_atoms": [0, 1, 2, 3, 4, 5, 6, 7, 8, 9, 10, 11, 12, 13, 14, 15, 16, 17, 18, 19, 20, 21, 22, 23, 24, 25, 26, 27, 28, 29, 30, 31, 32, 33, 34, 35, 36, 37, 38, 39, 40, 41, 42, 43, 44, 45, 46, 47], "kicked_atoms": [111, 130], "direction_of_the_kick": [0, 0, 1], "moves_of_over_0.2_Å_by_the_end_of_the_trial_at_15.45_eV": {"O 62": [0.01, -0.02, 0.24], "O 82": [-0.15, -0.24, 0.05], "O 85": [0.13, -0.59, -0.03], "O 86": [0.12, 0.5, 0.06], "O 87": [-0.56, -0.09, 0.22], "F 93": [0.26, -0.06, 1.02], "F 94": [-0.56, 0.63, -0.65], "F 95": [-0.04, -0.07, 0.47], "Zr 98": [0.14, -0.11, -0.16], "F 99": [0.15, 0.29, 0.57], "F 100": [-0.08, 0.1, 0.33], "Zr 102": [0.03, 0.31, 0.24], "Zr 104": [-0.02, -0.36, 0.18], "Zr 105": [0.26, -0.14, 0.01], "O 108": [-0.01, 0.22, -0.02], "O 109": [0.19, -0.18, -0.14], "Zr 111": [-0.77, -0.7, 5.91], "Zr 112": [0.03, 0.19, 0.09], "F 116": [-0.24, -0.23, 0.07], "F 117": [-1.33, 1.85, 5.59], "F 118": [0.21, 0.24, 0.08], "F 120": [0.1, 0.4, 5.69], "F 121": [0.36, -0.29, 0.19], "F 123": [-1.1, 0.83, 0.77], "F 124": [0.46, 0.58, -0.52], "F 125": [-0.51, 0.03, 0.51], "F 127": [0.25, 0.91, 0.48], "F 128": [0.25, 0.01, 0.04], "F 129": [-0.12, 0.05, 0.15], "F 130": [-0.68, -2.24, 5.6], "F 131": [0.17, 0.06, 0.1]}}, "notes_on_the_results": {"doubts": ["At 15.45 eV, ZrF₃ came clear with no moment, though it has an odd number of electrons when neutral. So it's probably an ion there, and the binding that remains, 3.15 eV (20% of the kick), includes the cost of making it neutral. As an ion, it may leave after a weaker kick."]}, "run_times": ["r²SCAN relaxation in VASP (132 atoms): 714 s on 32 vCPUs (Intel Xeon).", "single point in VASP (r²SCAN), 9 runs (128 to 132 atoms): 193 to 2,285 s each on 32 vCPUs (AMD EPYC, Intel Xeon).", "single points of a free atom or molecule in VASP, in several spin states (r²SCAN), 6 runs (2 to 4 atoms): 169 to 753 s each on 16 vCPUs (AMD EPYC, Intel Xeon).", "a leg of a r²SCAN trajectory in VASP, 22 runs (132 atoms): 561 to 5,631 s each on 32 vCPUs (AMD EPYC, Intel Xeon).", "single points in VASP (r²SCAN, r²SCAN+rVV10, PBEsol, RPBE), 2 runs (130 to 132 atoms): 331 to 1,178 s each on 32 vCPUs (AMD EPYC, Intel Xeon).", "single points of a free atom or molecule in VASP, in several spin states (r²SCAN, r²SCAN+rVV10, PBEsol, RPBE) (2 atoms): 343 s on 16 vCPUs (AMD EPYC).", "r²SCAN single point in VASP, with Bader's charges by critic2 (132 atoms): 221 s on 32 vCPUs (Intel Xeon).", "single points in VASP (r²SCAN, HSE06), 2 runs (130 to 132 atoms): 1,382 to 9,125 s each on 32 vCPUs (AMD EPYC, Intel Xeon).", "single points of a free atom or molecule in VASP, in several spin states (r²SCAN, HSE06) (2 atoms): 424 s on 16 vCPUs (Intel Xeon)."]}